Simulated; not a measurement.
{"formula": "KBaFeO3", "space_group": "Cmce", "property": "surface energy and band edges", "of": {"face": "(0 1 0)", "termination": "K, with O at 0.32 Å beneath it as cut"}, "method": {"name": "r²SCAN+U (U = 2.5 eV on Fe) on a slab, with HSE06 for the band edges that are marked so", "program": "dft", "known_error": "Magnets with a gap are untested, and on ten faces of other crystals ionisation energies were on average 0.8 eV too low in r²SCAN and 0.4 eV off in HSE06, and up to 1.7 and 1.1 too low. No slab in those tests had a U."}, "notes": ["The slab was started in the crystal's magnetic order, and no other was tried at the face.", "The moments are sizes, for each element's outermost atoms, however deep those lie. Each is within a sphere whose radius is about 0.4 of its atom's shortest bond, so a change in that bond at the face changes the value by that alone.", "The cut breaks 5.4 Ba–O (2.59 Å) and 5.4 K–O (2.79 Å) bonds per nm², for the two new faces together.", "With a U, the d or f electrons at a face may have several states, and no other was sought.", "The slab is bare and stoichiometric. A learned potential (PET-OMat) chose its cut and starting positions, from which r²SCAN+U relaxed it, with its middle held. A reconstruction may have been missed.", "The remaining notes are on the crystal's structure and ground state.", "In our tests on oxides, the gap in r²SCAN with a U missed measured ones by 0.5 eV on average, and was about as often too wide as too narrow.", "r²SCAN+U can choose the wrong magnetic order, or give one to a crystal that really has none."], "structure": {"cell": {"a": 5.813, "b": 11.56, "c": 12.803}, "sites": [["K", "8f", 0, 0.0479, 0.1416], ["Ba", "8f", 0, 0.1434, 0.5808], ["Fe", "8f", 0, 0.2304, 0.3365], ["O", "8e", 0.25, 0.2685, 0.25], ["O", "8f", 0, 0.0753, 0.3764], ["O", "8f", 0, 0.1703, 0.9511]], "relaxed_in": "r²SCAN+U (U = 2.5 eV on Fe)", "starting_structure": "a measured one from the Crystallography Open Database", "slab": {"atoms": 96, "thickness_A": 23.1, "surface_cell": {"a": 5.81, "b": 12.8, "gamma": 90.0}}}, "values": {"surface_energy_J_per_m2": 0.41, "ionisation_energy_eV": 3.32, "electron_affinity_eV": -0.03, "ionisation_energy_hse06_eV": 3.97, "electron_affinity_hse06_eV": -0.49, "tensile_surface_stress_averaged_over_directions_N_per_m": 0.9, "outer_atoms_move_out_from_slab_middle_A": {"K": -0.09}, "moment_within_spheres_of_topmost_atoms_μB": {"Fe": 3.61}, "their_moment_within_spheres_in_the_crystal_μB": {"Fe": 3.65}}, "ground_state": {"method": "r²SCAN+U", "program": "dft", "energy_above_hull_meV_per_atom": 0, "magnetic_order": "antiferromagnetic"}, "run_times": {"this_property": ["The learned potential PET-OMat, first guess at the structure, which DFT may not use (48 atoms): 11 s on 4 vCPUs (AMD EPYC).", "The learned potential PET-OMat, screening and relaxations of candidate slabs, 4 runs: from 2.1 min (at most 96 atoms, 1 face) to 13 min (at most 200 atoms, 7 faces) on 16 vCPUs (AMD EPYC), summing to 24 min.", "r²SCAN+U relaxation in a fixed cell, 6 runs (spin-polarised, cell with vacuum): from 57 s (48 atoms, 6 k-points, 6 steps) to 9.8 min (144 atoms, 3 k-points, 6 steps) on 16 vCPUs, summing to 21 min.", "r²SCAN+U single point, 13 runs (spin-polarised): from 26 s (48 atoms, 3 k-points, cell with vacuum) to 8.0 min (144 atoms, 4 k-points, cell with vacuum) on 16 vCPUs, summing to 29 min.", "r²SCAN+U single point with band energies, 4 runs (spin-polarised): from 24 s (48 atoms, 8 k-points, bands at 1 k-point) to 15 min (144 atoms, 4 k-points, bands at 13 k-points, cell with vacuum) on 16 vCPUs (Intel Xeon), summing to 30 min.", "HSE06 single point with band energies (48 atoms, 8 k-points, bands at 3 k-points, spin-polarised): 1.7 min on 32 vCPUs (Intel Xeon).", "HSE06 single point, 3 runs (spin-polarised, cell with vacuum): from 3.8 min (48 atoms, 6 k-points) to 24 min (96 atoms, 3 k-points) on 16 vCPUs (Intel Xeon), summing to 32 min.", "Together these used 37 vCPU-hours.", "These runs were for 3 cuts of its faces together."]}}